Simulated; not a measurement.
{"formula": "CoPt", "space_group": "Pmma", "property": "magnetic ground state among collinear orders", "method": {"name": "r²SCAN", "program": "dft", "known_error": "On metals of V to Ni other than oxides and halides in our tests, it told rightly whether a magnet has a net moment or is an antiferromagnet in 82 of 96, made strong magnets' net moments 14% too large on average, and gave moments to 13 of 22 that have no magnetic order. Its competing phases and elements may have used one too. Put on one zero, their energies agreed within 0.13 meV per atom in nine of ten, but about one magnetic run in fifty ended in another state."}, "notes": ["The moments are spins alone, and a site's is that within a sphere whose radius is about 0.4 of its atom's shortest bond.", "The values with spin–orbit coupling rest on a further run, with no atom moved and the spins started along c. All the others leave it out.", "Moments that are too large can reverse the polarisation's sign, as they do in iron.", "r²SCAN puts the magnetic metals Cr, Fe and Co too low in energy beside many of their compounds, so one that has been made can seem unstable, most of all where that element is among its competing phases.", "In our tests r²SCAN made most magnetic metals' net moments too large, a few by over half. A weak moment can be several times too large, and even a large one may not be real."], "caution": "Some of these results are doubtful; see the notes after them.", "structure": {"cell": {"a": 4.288, "b": 2.686, "c": 4.639}, "sites": [["Co", "2e", 0.25, 0, 0.1611], ["Pt", "2f", 0.25, 0.5, 0.6788]], "relaxed_in": "r²SCAN", "starting_structure": "a calculated one from the Open Quantum Materials Database"}, "values": {"magnetic_order": "ferromagnetic", "kind_of_order_is_decided_in_this_method": true, "net_moment_μB_per_formula_unit": 2.56, "magnetisation_T": 1.12, "site_moments_μB": {"Co": 2.24, "Pt": 0.45}, "spin_polarisation_at_fermi_level_percent": -61, "with_spin_orbit": {"sizes_of_spin_moments_μB": {"Co": 2.23, "Pt": 0.44}, "net_spin_moment_μB_per_formula_unit": 2.53}, "without_it_on_the_same_k_points": {"sizes_of_spin_moments_μB": {"Co": 2.24, "Pt": 0.45}, "net_spin_moment_μB_per_formula_unit": 2.56}, "list_of_orders": [{"order": "parallel spins", "energy_meV_per_magnetic_atom": 0}, {"order": "spins opposed in none of the Co–Co pairs at 2.62 Å, none at 2.69 Å, all at 3.80 Å and all at 4.64 Å", "energy_meV_per_magnetic_atom": 65}, {"order": "spins opposed in none of the Co–Co pairs at 2.62 Å, half at 2.69 Å, none at 3.80 Å and none at 4.64 Å", "energy_meV_per_magnetic_atom": 144}, {"order": "spins opposed in half of the Co–Co pairs at 2.62 Å, none at 2.69 Å, half at 3.80 Å and none at 4.64 Å", "energy_meV_per_magnetic_atom": 163}, {"order": "spins opposed in all of the Co–Co pairs at 2.62 Å, none at 2.69 Å, none at 3.80 Å and all at 4.64 Å", "energy_meV_per_magnetic_atom": 168}]}, "measured": ["Measured on CoPt (P4/mmm): ordered moment 1.7 μB (powder, for Co, neutron diffraction).", "Measured on CoPt (P4/mmm): ordered moment 0.25 μB (powder, for Pt, neutron diffraction).", "Measured on CoPt (CuAuI type, P4/mmm): ordered moment 0.25 μB (for Pt, ordered).", "Measured on CoPt (CuAuI type, P4/mmm): ordered moment 1.6 μB (for Co, atomically ordered).", "Measured on CoPt (L1_0, P4/mmm): saturation magnetisation 1.01 T (298 K).", "Measured on CoPt (L1_0, P4/mmm): saturation magnetisation 1 T (298 K).", "Measured on CoPt (P4/mmm): saturation moment per atom 1.2 μB (magnetization).", "Measured on CoPt (tetragonal, P4/mmm): saturation moment per atom 1.18 μB.", "Measured on CoPt (CuAu type, P4/mmm): saturation moment per atom 1 μB (0 K, ordered state)."], "ground_state": {"method": "r²SCAN", "program": "dft", "energy_above_hull_meV_per_atom": 4}, "notes_on_the_results": {"notes": ["By their coarse meshes of k-points, the list's energies can be several meV off.", "The polarisation is averaged over about 0.1 eV, and is negative since it favours the minority spin.", "This is the lowest state found from 15 collinear starts. The list's distances and energies, per Co, are from rougher runs with fewer k-points, on the structure relaxed from parallel spins. With the two compared states relaxed and with the full k-points, the best other state lies 64 meV per Co higher. The list leaves out further states, from +164 up."]}}